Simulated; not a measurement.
{"formula": "CsCuBr3", "space_group": "C222_1", "property": "relaxed structure and formation energy", "method": {"name": "r²SCAN+rVV10", "program": "dft", "known_error": "On compounds with a large volume per atom in our tests, it missed measured formation enthalpies by 0.06 eV per atom and volumes by 1.7% on average. Its competing phases and elements may have used any of our builds. Put on one zero, their energies agreed within 0.13 meV per atom in nine of ten, but about one magnetic run in fifty ended in another state."}, "notes": ["The hull is built from a list of measured and predicted phases of these elements, in the same method. Most of those were relaxed by a learned potential and then loosely by DFT, which in a few left the potential's cell as it was.", "In our tests the cohesive energies of 22 transition metals missed by 0.4 eV per atom on average, and a compound carries its elements' errors in proportion.", "A label such as Cs1 counts that element's sites, in the structure's order.", "The formation energy is relative to bcc Cs, fcc Cu and solid Br₂.", "Its gap is called direct or indirect in the zone of the magnetic cell, which is twice as large as the crystal's primitive cell and folds its bands.", "Without a U, the gap in r²SCAN+rVV10 of a compound with moments on an open d shell can be several times too narrow.", "r²SCAN+rVV10 can choose the wrong magnetic order, or give one to a crystal that really has none."], "caution": "Some of these results are doubtful; see the notes after them.", "values": {"formation_energy_eV_per_atom": -1.114, "energy_above_hull_meV_per_atom": 0, "cohesive_energy_eV_per_atom": 2.99, "band_gap_eV": 0.58, "gap_is_direct": false, "least_direct_gap_eV": 0.62, "density_g_per_cm3": 4.86, "volume_Å3_per_atom": 29.79, "magnetic_order": "antiferromagnetic", "kind_of_order_is_decided_in_this_method": true, "net_moment_μB_per_formula_unit": 0.0, "dimensions_of_bonding": 3, "is_polar": false, "nearest_neighbours_Å": {"Cu–Br": 2.39, "Cs–Br": 3.62}, "neighbours": {"Cs1 and Cs2": "12 Br at 3.62 to 3.97 Å", "Cu": "6 Br (4 at 2.39 to 2.51 and 2 at 2.88 to 3.01 Å) [CuBr₆ octahedron, uneven bonds, angles 81 to 97°]", "Br1": "2 Cu at 2.51 Å (180° apart) and 4 Cs (1 at 3.71, 2 at 3.83 and 1 at 3.84 Å)", "Br2": "2 Cu at 2.50 Å (79° apart) and 4 Cs (2 at 3.78 and 2 at 3.94 Å)", "Br3": "2 Cu at 2.42 and 2.88 Å (73° apart) and 4 Cs at 3.62 to 3.97 Å", "Br4": "2 Cu at 2.39 and 3.01 Å (179° apart) and 4 Cs at 3.66 to 3.85 Å"}, "shortest_distances_of_other_pairs_Å": {"Cu–Cu": 3.17}, "lowest_mixture_of_other_formulas": [{"formula": "Cs2CuBr4", "space_group": "Pnma", "share_of_atoms": 0.7, "formation_energy_eV_per_atom": -1.375, "structure_is_from": "the Materials Project"}, {"formula": "CuBr2", "space_group": "C2/m", "share_of_atoms": 0.3, "formation_energy_eV_per_atom": -0.422, "structure_is_from": "the Materials Project"}], "energy_above_that_mixture_meV_per_atom": -25}, "measured": ["Measured at an unlisted temperature: a = 7.666 Å, b = 12.776 Å and c = 12.653 Å (Li and Stucky, Inorganic Chemistry 12, 441, 1973; COD 4343671). The relaxed volume is 3.8% smaller. In the measured cell, the relaxed fractional coordinates put the farthest atom 0.44 Å from its measured place.", "Measured: band gap 1.8 eV (orthorhombic, face-sharing octahedral dimers, powder, 300 K, diffuse reflectance UV-Vis).", "Measured: volume 30.98 Å³/atom (diffraction)."], "structure": {"cell": {"a": 7.546, "b": 12.673, "c": 12.462}, "sites": [["Cs", "4a", -0.0185, 0, 0], ["Cs", "4b", 0, 0.3239, 0.25], ["Cu", "8c", -0.01, 0.343, 0.8772], ["Br", "4a", 0.4899, 0, 0], ["Br", "4b", 0, 0.8097, 0.25], ["Br", "8c", 0.2442, 0.4247, 0.7261], ["Br", "8c", 0.291, 0.2387, 0.4881]], "relaxed_in": "r²SCAN+rVV10", "before_relaxation": {"source": "a measured one from the Crystallography Open Database", "space_group": "C222_1", "cell": {"a": 7.666, "b": 12.776, "c": 12.653}, "sites": [["Cs", "4a", 0.0139, 0, 0], ["Cs", "4b", 0, 0.3255, 0.25], ["Cu", "8c", 0.0046, 0.3441, 0.8787], ["Br", "4a", 0.5291, 0, 0], ["Br", "4b", 0, 0.8025, 0.25], ["Br", "8c", 0.2359, 0.4253, 0.7205], ["Br", "8c", 0.2386, 0.2393, 0.4738]]}}, "notes_on_the_results": {"notes": ["DFT reaches this structure both by itself and after a learned potential has taken the relaxation's first steps. No distortion of lower symmetry was looked for, except any that an order of spins or orbitals brings, so the crystal may be unstable against one.", "The crystal's relaxation moved far from the starting structure.", "Through its 6 Br, Cu shares a face with 1 Cu, and corners with 3 Cu (Cu–Br–Cu 179 to 180°). That count leaves out Cs.", "Another structure of this formula, one built by analogy with a form of CsAuBr₃, in space group I4/mmm, lies 3 meV per atom below the crystal, which counts as a tie, and has nearly the same volume.", "The relaxed crystal is itself among the listed phases, one from the Materials Project, and the Materials Project or the COD lists a sample in its space group."]}, "run_times": {"relaxation_and_ground_state": ["r²SCAN+rVV10 single point, 5 runs (20 atoms): from 15 s (24 k-points, light settings) to 48 s (18 k-points, spin-polarised) on 4 vCPUs (AMD EPYC), summing to 3.0 min.", "r²SCAN+rVV10 single point, 13 runs: from 14 s (20 atoms, 75 k-points) to 57 s (40 atoms, 45 k-points, spin-polarised) on 16 vCPUs (AMD EPYC), summing to 5.5 min.", "r²SCAN+rVV10 relaxation, 7 runs: from 19 s (20 atoms, 32 k-points, 5 steps) to 50 s (20 atoms, 32 k-points, spin-polarised, 9 steps) on 16 vCPUs (AMD EPYC), summing to 4.4 min.", "r²SCAN+rVV10 single point (20 atoms, 24 k-points, spin-polarised, light settings): 53 s on 16 vCPUs (AMD EPYC).", "r²SCAN+rVV10 single point with band energies, 2 runs (40 atoms, 45 k-points, spin-polarised): 1.8 min (bands at 25 k-points) and 2.6 min (bands at 55 k-points) on 16 vCPUs (AMD EPYC).", "Together these used 4.3 vCPU-hours."]}}